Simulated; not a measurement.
{"formula": "Sc2Rh5GeB2", "space_group": "P4/mbm", "property": "relaxed structure and formation energy", "method": {"name": "r²SCAN", "program": "dft", "known_error": "On alloys and other crystals with few anions or none in our tests, it missed measured formation enthalpies by 0.05 eV per atom and volumes by 1.5% on average. Its competing phases and elements may have used one too. Put on one zero, their energies agreed within 0.13 meV per atom in nine of ten, but about one magnetic run in fifty ended in another state."}, "notes": ["A learned potential took the relaxation's first steps, and DFT finished it. No distortion of lower symmetry was looked for, except any that an order of spins or orbitals brings, so the crystal may be unstable against one.", "The hull is built from a list of measured and predicted phases of these elements, in the same method. Most of those were relaxed by a learned potential and then loosely by DFT, which in a few left the potential's cell as it was.", "In our tests the cohesive energies of 22 transition metals missed by 0.4 eV per atom on average, and a compound carries its elements' errors in proportion.", "The states at the Fermi level are averaged over about 0.1 eV.", "A label such as Rh1 counts that element's sites, in the structure's order.", "Our list of phases has no other structure of this formula, so none was compared."], "structure": {"cell": {"a": 9.141, "c": 3.144}, "sites": [["Sc", "4g", 0.1742, 0.6742, 0], ["Rh", "2c", 0, 0.5, 0.5], ["Rh", "8j", 0.0717, 0.2152, 0.5], ["Ge", "2a", 0, 0, 0], ["B", "4g", 0.3761, 0.8761, 0]], "relaxed_in": "r²SCAN", "before_relaxation": {"source": "a calculated one from the Materials Cloud three-dimensional crystals database, as copied in the data set Massive Atomic Diversity", "space_group": "P4/mbm", "cell": {"a": 9.088, "c": 3.119}, "sites": [["Sc", "4g", 0.1744, 0.6744, 0], ["Rh", "2c", 0, 0.5, 0.5], ["Rh", "8j", 0.0714, 0.2151, 0.5], ["Ge", "2a", 0, 0, 0], ["B", "4g", 0.3763, 0.8763, 0]]}}, "values": {"formation_energy_eV_per_atom": -0.923, "energy_above_hull_meV_per_atom": 0, "cohesive_energy_eV_per_atom": 6.07, "band_gap_eV": 0.0, "states_at_fermi_level_per_eV_per_atom": 0.19, "unenhanced_sommerfeld_coefficient_mJ_per_K2_per_mol_of_atoms": 0.44, "density_g_per_cm3": 8.83, "volume_Å3_per_atom": 13.14, "magnetic_order": "none", "dimensions_of_bonding": 3, "is_polar": false, "nearest_neighbours_Å": {"Rh–B": 2.2, "Rh–Ge": 2.6, "Sc–B": 2.61}, "neighbours": {"Sc": "3 B (1 at 2.61 and 2 at 2.76 Å), 10 Rh (2 at 2.75, 4 at 2.83 and 4 at 2.92 Å) and 2 Sc at 3.14 Å", "Rh1": "4 B at 2.24 Å, 4 Rh at 2.68 Å and 4 Sc at 2.75 Å", "Rh2": "2 B at 2.20 Å (91° apart), 2 Ge at 2.60 Å, 4 Rh (1 at 2.68, 1 at 2.75 and 2 at 2.93 Å) and 4 Sc (2 at 2.83 and 2 at 2.92 Å)", "Ge": "8 Rh at 2.60 Å [cube]", "B": "6 Rh (4 at 2.20 and 2 at 2.24 Å) and 3 Sc (1 at 2.61 and 2 at 2.76 Å)"}, "shortest_distances_of_other_pairs_Å": {"Ge–Ge": 3.14, "Sc–Ge": 3.38}, "lowest_mixture_of_other_formulas": [{"formula": "ScRh3B", "space_group": "Pm-3m", "share_of_atoms": 0.574, "formation_energy_eV_per_atom": -0.801, "structure_is_from": "the Materials Project"}, {"formula": "Sc4Rh7Ge6", "space_group": "Im-3m", "share_of_atoms": 0.283, "formation_energy_eV_per_atom": -0.982, "structure_is_from": "the Materials Project"}, {"formula": "Sc2RhB6", "space_group": "Pbam", "share_of_atoms": 0.083, "formation_energy_eV_per_atom": -0.787, "structure_is_from": "the Materials Project"}, {"formula": "RhB", "space_group": "P6_3/mmc", "share_of_atoms": 0.059, "formation_energy_eV_per_atom": -0.435, "structure_is_from": "the Materials Project"}], "energy_above_that_mixture_meV_per_atom": -93}, "notes_on_the_results": {"notes": ["The formation energy is relative to hcp Sc (ferromagnetic in r²SCAN, unlike the real metal; the moments lower it by about 40 meV per atom), fcc Rh, diamond Ge and α-rhombohedral B.", "The relaxed crystal is itself among the listed phases, one from Alexandria.", "No lower state came from starting with parallel spins.", "Its electrons could fill whole bands, but these overlap the next by at least 1.46 eV."]}, "run_times": {"relaxation_and_ground_state": ["The learned potential PET-MAD, first guess at the structure, which DFT may not use (20 atoms): 10 s on 4 vCPUs (AMD EPYC).", "r²SCAN single point, 4 runs (20 atoms): from 17 s (126 k-points, light settings) to 25 s (126 k-points, spin-polarised, light settings) on 4 vCPUs (AMD EPYC), summing to 87 s.", "r²SCAN single point (20 atoms, 324 k-points): 10 s on 16 vCPUs (AMD EPYC).", "r²SCAN relaxation (20 atoms, 144 k-points, 5 steps): 14 s on 16 vCPUs (AMD EPYC).", "r²SCAN single point with band energies (20 atoms, 162 k-points, bands at 114 k-points): 16 s on 16 vCPUs (AMD EPYC).", "Together these used 17 vCPU-minutes."]}}